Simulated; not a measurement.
{"formula": "K4PdAs2S8", "space_group": "P-1", "property": "relaxed structure and formation energy", "method": {"name": "r²SCAN+rVV10", "program": "dft"}, "notes": ["A learned potential took the relaxation's first steps, and DFT finished it. No distortion of lower symmetry was looked for, except any that an order of spins or orbitals brings, so the crystal may be unstable against one.", "The hull is built from a list of measured and predicted phases of these elements, in the same method. Most of those were relaxed by a learned potential and then loosely by DFT, which in a few left the potential's cell as it was.", "In our tests the cohesive energies of 22 transition metals missed by 0.4 eV per atom on average, and a compound carries its elements' errors in proportion.", "A label such as K1 counts that element's sites, in the structure's order.", "Our list of phases has no other structure of this formula, so none was compared.", "The gap in r²SCAN+rVV10 is typically 20 to 30% too narrow, by our tests."], "values": {"formation_energy_eV_per_atom": -0.844, "energy_above_hull_meV_per_atom": 0, "cohesive_energy_eV_per_atom": 3.44, "band_gap_eV": 1.8, "gap_is_direct": true, "least_direct_gap_eV": 1.8, "density_g_per_cm3": 2.82, "volume_Å3_per_atom": 26.24, "magnetic_order": "none", "dimensions_of_bonding": 3, "is_polar": false, "nearest_neighbours_Å": {"As–S": 2.14, "Pd–S": 2.35, "K–S": 3.09}, "neighbours": {"K1": "7 S at 3.09 to 3.64 Å [1 more S at 4.22 Å]", "K2": "8 S (7 at 3.24 to 3.34 and 1 at 3.84 Å) and 1 Pd at 3.52 Å [1 more S at 4.38 Å]", "Pd": "4 S (2 at 2.35 and 2 at 2.36 Å) [PdS₄ square, angles 86 to 94°]", "As": "4 S at 2.14 to 2.22 Å [AsS₄ tetrahedron, angles 93 to 115°]", "S1": "1 As at 2.22 Å, 1 Pd at 2.36 Å (As–S–Pd 88°) and 3 K (1 at 3.21, 1 at 3.34 and 1 at 3.84 Å)", "S2": "1 As at 2.14 Å and 4 K at 3.09 to 3.33 Å", "S3": "1 As at 2.15 Å and 5 K at 3.18 to 3.63 Å", "S4": "1 As at 2.21 Å, 1 Pd at 2.35 Å (As–S–Pd 88°) and 3 K (1 at 3.29, 1 at 3.32 and 1 at 3.64 Å)"}, "shortest_distances_of_other_pairs_Å": {"K–As": 3.87}, "lowest_mixture_of_other_formulas": [{"formula": "K3AsS4", "space_group": "Pnma", "share_of_atoms": 0.533, "formation_energy_eV_per_atom": -1.056, "structure_is_from": "the Materials Project"}, {"formula": "KAsS2", "space_group": "Cc", "share_of_atoms": 0.267, "formation_energy_eV_per_atom": -0.784, "structure_is_by_analogy": true}, {"formula": "PdS2", "space_group": "Pbca", "share_of_atoms": 0.2, "formation_energy_eV_per_atom": -0.343, "structure_is_from": "the Materials Project"}], "energy_above_that_mixture_meV_per_atom": -3}, "structure": {"cell": {"a": 6.366, "b": 6.894, "c": 9.089, "alpha": 88.05, "beta": 82.96, "gamma": 84.06}, "sites": [["K", "2i", 0.2477, 0.7902, 0.5292], ["K", "2i", 0.2985, 0.3394, 0.1378], ["Pd", "1a", 0, 0, 0], ["As", "2i", 0.1717, 0.2782, 0.7359], ["S", "2i", 0.1497, 0.8136, 0.1902], ["S", "2i", 0.2133, 0.5531, 0.8238], ["S", "2i", 0.2476, 0.266, 0.4994], ["S", "2i", 0.331, 0.0377, 0.8615]], "relaxed_in": "r²SCAN+rVV10", "before_relaxation": {"source": "a calculated one from the Open Quantum Materials Database", "space_group": "P-1", "cell": {"a": 6.482, "b": 7.058, "c": 9.289, "alpha": 87.36, "beta": 83.63, "gamma": 84.33}, "sites": [["K", "2i", 0.2534, 0.7828, 0.524], ["K", "2i", 0.2856, 0.3419, 0.1348], ["Pd", "1a", 0, 0, 0], ["As", "2i", 0.174, 0.2709, 0.7357], ["S", "2i", 0.1464, 0.8088, 0.1869], ["S", "2i", 0.2263, 0.5429, 0.8152], ["S", "2i", 0.243, 0.2515, 0.5027], ["S", "2i", 0.3254, 0.032, 0.8643]]}}, "notes_on_the_results": {"notes": ["Through its 4 S, Pd shares edges with 2 As. Through its 4 S, As shares an edge with 1 Pd. That count leaves out K.", "The formation energy is relative to bcc K, fcc Pd (ferromagnetic in r²SCAN+rVV10, unlike the real metal; the moments lower that metal by about 10 meV per Pd atom), grey As and orthorhombic S₈.", "No moments survive from a start with parallel spins.", "The band gap is direct, at the zone-boundary point k = (0.5, 0, 0). Here k is in the reciprocal axes of the conventional cell."], "on_the_method": {"known_error": "On compounds with a large volume per atom in our tests, it missed measured formation enthalpies by 0.06 eV per atom and volumes by 1.7% on average. Its competing phases and elements may have used any of our builds. Put on one zero, their energies agreed within 0.13 meV per atom in nine of ten, but about one magnetic run in fifty ended in another state."}}, "run_times": {"relaxation_and_ground_state": ["The learned potential PET-MAD, first guess at the structure, which DFT may not use (15 atoms): 10 s on 4 vCPUs (AMD EPYC).", "r²SCAN+rVV10 single point, 2 runs (15 atoms): 6 s (24 k-points, spin-polarised) and 9 s (108 k-points) on 16 vCPUs (AMD EPYC).", "r²SCAN+rVV10 relaxation (15 atoms, 24 k-points, 6 steps): 7 s on 16 vCPUs (AMD EPYC).", "r²SCAN+rVV10 single point with band energies, 2 runs (15 atoms, 24 k-points): 11 s (bands at 106 k-points) and 15 s (bands at 15 k-points) on 16 vCPUs.", "Together these used 13 vCPU-minutes."]}}